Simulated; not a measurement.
{"formula": "Ca3In2Sn", "space_group": "Cmmm", "property": "optical response and colour of a metal", "method": {"name": "r²SCAN", "program": "dft", "known_error": "In our tests on 21 metals, its reflectance near 633 nm missed the measured one by 4 percentage points in the median, but by 19 to 28 in copper, TiN and AuAl₂, and in an earlier test by 38 in VN."}, "notes": ["The spectrum is that of independent particles, without local fields or spin–orbit coupling. The free electrons' damping isn't calculated, but taken as 0.1 eV. The transitions between bands are smeared by 0.1 eV, and their lifetimes, which would smooth peaks and dips, are left out.", "A reflectance is a flat surface's at normal incidence, and the colour is that of its mirror reflection in daylight. They and ε are means over polarisations. The film is free-standing and has that mean ε, and the sunlight is AM1.5G. The sphere is far smaller than the wavelength, and a value for a range is a mean over photon energy. The dip is the lowest clear local minimum from 390 to 750 nm, and its place is only rough.", "The lowest plasmon is taken as the first energy at which ε₁ rises through zero with an ε₂ under 2, or under 5 if that zero is sharp. The strongest peak of energy loss can lie far higher. Over 8 eV ε₁ often grazes zero, so the plasmon can be many eV wide, and another zero could have counted. Its energy hasn't been tested against measurement."], "structure": {"cell": {"a": 5.476, "b": 16.784, "c": 3.7}, "sites": [["Ca", "2a", 0, 0, 0], ["Ca", "4i", 0, 0.34, 0], ["In", "4j", 0, 0.1794, 0.5], ["Sn", "2c", 0.5, 0, 0.5]], "relaxed_in": "r²SCAN", "starting_structure": "a calculated one from the Alexandria database"}, "values": {"unscreened_plasma_energy_of_free_electrons_eV": 4.25, "least_unscreened_plasma_energy_over_polarisations_eV": 3.04, "polarisation_of_plasmon_and_onset": "along c", "lowest_plasmon_eV": 11.36, "interband_onset_eV": null, "reflectance_percent": {"450 nm": 54, "550 nm": 60, "633 nm": 69, "650 nm": 70}, "permittivity_at_633_nm": {"ε1": -11, "ε2": 12}, "dip_in_reflectance": {"wavelength_nm": 480, "reflectance_percent": 50}, "interband_ε2": {"0.5 eV": 46, "0.75 eV": 87, "1 eV": 43, "1.25 eV": 30, "1.5 eV": 21, "2 eV": 11, "3 eV": 9.1, "5 eV": 5.3}, "plasmonic_quality_−ε1/ε2_at_633_nm": 0.92, "colour_CIELAB": {"L*": 82, "a*": 6, "b*": 7, "C*": 9}, "sunlight_absorbed_by_an_opaque_piece_percent": 32, "daylight_through_a_10_nm_film_percent": 37, "width_of_hyperbolic_range_eV": 0.08, "absorption_of_a_small_sphere_in_water_um2_per_um3": {"400 to 700 nm": 24, "700 to 1350 nm": 4.3}, "mean_interband_ε2_from_800_to_2500_nm": 47}, "ground_state": {"method": "r²SCAN", "program": "dft", "energy_above_hull_meV_per_atom": 64, "magnetic_order": "none"}, "notes_on_the_results": {"notes": ["The free electrons' plasma energy is 4.25 eV (3.5 along a, 3.0 along b and 5.7 along c). The plasmon is given for light polarised along c, where the crystal conducts best. With the transitions between bands, the lowest plasmon lies at 11.36 eV, where that polarisation's ε₁ rises through zero and ε₂, with the free electrons' part, is 0.25.", "Up to 8 eV, the mean ε₂ of the transitions between bands has local peaks of 90 at 0.7 eV and 5.5 at 5.1 eV. For light polarised along c, the ε₂ of the transitions between bands is already over 1 at 0.3 eV, the lowest energy that is looked at, so no onset is given. A clear window, in which it stays under 1 just above the plasmon, is looked for only where the plasmon lies under 5 eV.", "At 633 nm, depending on the polarisation, it reflects 65% along a, 68% along b and 74% along c, a contrast of 8 points by the unrounded values.", "The absorption of a small sphere of it in water has no strong, clear peak between 0.5 and 5 eV, but rises to 88 μm² per μm³ by 5 eV. The sphere's plasmon needs ε₁ near −3.5 and a small ε₂.", "From 0.47 eV to 0.55 eV the crystal is hyperbolic: ε₁ is negative for one polarisation and positive for another, and in both larger in size than ε₂. The loss matters least at 0.52 eV, where ε is 34 + 59i along a, 60 + 56i along b and −94 + 68i along c. Its lower end is set by the positive ε₁, and just beyond it ε is 46 + 47i along b. Its upper end is set by the positive ε₁, and just beyond it ε is 67 + 67i along b."]}, "run_times": {"this_property": ["r²SCAN single point with independent-particle optics (6 atoms, 360 k-points, 180-point k-mesh for the optics, 99 bands, k·p interpolation between the k-points): 63 s on 4 vCPUs (AMD EPYC)."]}}